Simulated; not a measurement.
{"material": "NbRh on BP(001)", "family": "metallic compounds on III–V and II–VI semiconductors", "design": {"semiconductor": "BP", "face": "(001)", "contact": "NbRh"}, "name": "NbRh on BP(001)", "semiconductor": "BP", "semiconductor_face": "(001)", "contact": "NbRh", "contact_structure": "relaxed from COD 2310202", "contact_space_group": "P4/mmm", "spin": "none, so any magnetic order is left out", "terminating_element": null, "segregated_element": null, "method": "Periodic cells of alternating semiconductor and contact, each with two interfaces and its own orientation of the contact, which takes the strain. The learned potential PET-MAD chose each cell's endings and arrangement. Our DFT code then relaxed all but the semiconductor's middle in r²SCAN (PAW, 480 eV). A barrier joins r²SCAN's Fermi level to the bulk's HSE06 band edges through the electrostatic potential in that middle, with spin–orbit coupling in the valence edge. It and the interface energy are means of the cell's two interfaces. The interface energy is against the bulk semiconductor and the strained contact, whose strain energy is the learned potential's, at the chemical potentials given, which are in the middle of any range that is left free, and against the pure element for any added atoms. That with no reservoir has each cell at the potentials that favour it least, of those that the two crystals allow. A relaxation has settled once its forces are under 0.12 eV/Å and the next step promises under 0.03 eV, or once they are under 0.35 eV/Å and two steps have gained under 0.03 eV.", "check_against_measurements": {"summary": "This method failed its comparison with measurements on such contacts. Against 47 published barriers of cleanly laid contacts on III–V crystals, nearly all pure metals and two on an antimony-covered face, it was 0.30 eV off (root mean square), and 0.19 eV too low on average. The difference between two contacts on one crystal was 0.22 eV off, which is worse than the 0.17 eV of predicting none, though the difference between two semiconductors under one metal did beat that. These compounds, the ordered alloys and interface energies are unchecked. So these values are this method's, and aren't known to be a real contact's.", "properties": {}}, "notes": ["with one cell, the barrier is that of the arrangement found, and another search could give a different one", "every interface is clean and at 0 K; the search lets the outer 3 to 4 Å of each crystal mix, which for a reactive metal can take up most or all of the contact, as that may be only 11 Å thick", "the search is short and can miss the lowest arrangement, and the barriers have no image lowering or band bending", "the k-mesh is shifted to leave out the zone's centre, so states at a band's very edge aren't sampled; a negative barrier means that the Fermi level lies in the band, and its size is rough", "VASP supplied the band edges' small steps from the k-mesh to the true extrema, and the spin–orbit shift"], "caution": "Some of these results are doubtful; see the notes after them.", "electron_barrier_eV": 1.3, "hole_barrier_eV": 0.65, "hse06_band_gap_eV": 1.95, "interface_energy_J_per_m2": 1.04, "interface_energy_with_no_reservoir_J_per_m2": 1.95, "values_are": "means over the cells", "cells_without_a_result": 0, "barrier_standard_error_eV": 0.14, "barrier_standard_error_is": "from the 0.14 eV by which such a contact's cells usually scatter", "chemical_potentials_against_the_elements_eV": {"B": -0.48, "P": -0.48, "Nb": -0.45, "Rh": -0.45}, "cells": [{"contact_face": "(001)", "contact_strains_percent": [0.6, 0.6], "area_angstrom2": 41.1, "formula": "B36Nb15P41Rh20", "electron_barrier_eV": 1.3, "hole_barrier_eV": 0.65, "interface_energy_J_per_m2": 1.04, "k_mesh": [4, 4, 1], "largest_force_eV_per_angstrom": 0.051, "relaxation_settled": true, "thickest_mixed_layer_angstrom": 0.6, "contact_atoms": 35, "contact_atoms_over_3.6_angstrom_from_the_semiconductors": 22, "structure_from_the_learned_potential": {"lattice_angstrom": [[6.409, 0.0, 0.0], [0.0, 6.409, 0.0], [2.655, -0.717, 35.819]], "species": ["Nb", "Nb", "Nb", "Nb", "Nb", "Rh", "P", "Rh", "Rh", "Rh", "Rh", "P", "P", "P", "P", "B", "B", "B", "B", "P", "P", "P", "P", "B", "B", "B", "B", "P", "P", "P", "P", "B", "B", "B", "B", "P", "P", "P", "P", "B", "B", "B", "B", "P", "P", "P", "P", "B", "B", "B", "B", "P", "P", "P", "P", "B", "B", "B", "B", "P", "P", "P", "P", "B", "B", "B", "B", "P", "P", "P", "P", "B", "B", "B", "B", "P", "P", "P", "P", "B", "B", "B", "B", "P", "P", "P", "P", "Rh", "Rh", "Rh", "Rh", "Rh", "Nb", "Nb", "Nb", "Nb", "Nb", "Rh", "Rh", "Rh", "Rh", "Rh", "Nb", "Nb", "Nb", "Nb", "Nb", "Rh", "Rh", "Rh", "Rh", "Rh"], "cartesian_positions_angstrom": [[4.605, 4.106, -14.553], [0.564, 5.447, -14.226], [5.75, 1.483, -14.207], [1.864, 3.019, -14.088], [3.0, 0.185, -14.05], [3.81, 2.12, -12.452], [3.565, 4.501, -12.393], [6.024, 3.444, -12.311], [5.189, 6.068, -12.256], [1.187, 1.312, -11.994], [1.551, 5.015, -11.749], [1.532, 3.078, -10.362], [4.814, 2.678, -10.201], [4.854, 0.428, -10.13], [1.615, 0.102, -10.112], [3.173, 3.128, -9.164], [0.011, 3.133, -9.095], [3.236, 0.069, -9.054], [0.018, 0.063, -8.997], [3.222, 4.783, -8.04], [6.386, 4.785, -8.004], [3.185, 1.624, -7.889], [0.032, 1.621, -7.852], [1.608, 4.793, -6.864], [4.799, 4.79, -6.841], [4.806, 1.62, -6.776], [1.614, 1.613, -6.742], [1.607, -0.021, -5.68], [1.611, 3.223, -5.661], [4.801, -0.012, -5.685], [4.806, 3.216, -5.661], [3.208, 3.215, -4.526], [3.205, -0.01, -4.538], [6.412, 3.215, -4.531], [6.408, -0.01, -4.543], [3.205, 4.807, -3.399], [3.205, 1.602, -3.399], [6.409, 4.807, -3.399], [6.409, 1.602, -3.399], [4.807, 1.602, -2.266], [4.807, 4.807, -2.266], [1.602, 1.602, -2.266], [1.602, 4.807, -2.266], [4.807, 3.205, -1.133], [4.807, 0.0, -1.133], [1.602, 3.205, -1.133], [1.602, 0.0, -1.133], [0.0, 0.0, 0.0], [0.0, 3.205, 0.0], [3.205, 0.0, 0.0], [3.205, 3.205, 0.0], [0.0, 1.602, 1.133], [0.0, 4.807, 1.133], [3.205, 1.602, 1.133], [3.205, 4.807, 1.133], [1.602, 4.807, 2.266], [1.602, 1.602, 2.266], [4.807, 4.807, 2.266], [4.807, 1.602, 2.266], [1.602, 0.0, 3.399], [1.602, 3.205, 3.399], [4.807, 0.0, 3.399], [4.807, 3.205, 3.399], [3.196, 3.203, 4.53], [3.198, 0.002, 4.53], [0.008, 3.202, 4.539], [0.007, 0.002, 4.539], [3.184, 4.807, 5.657], [3.198, 1.602, 5.668], [0.015, 4.806, 5.67], [0.007, 1.601, 5.689], [4.796, 4.807, 6.737], [4.793, 1.606, 6.802], [1.618, 1.596, 6.832], [1.608, 4.806, 6.85], [4.782, 6.365, 7.882], [4.793, 3.254, 7.893], [1.624, 3.183, 7.994], [1.613, 0.012, 8.008], [6.382, 3.221, 9.033], [6.342, 6.404, 9.039], [3.245, 3.234, 9.114], [3.255, 6.378, 9.113], [5.962, 1.613, 10.091], [3.679, 1.595, 10.143], [0.004, 4.814, 10.164], [3.247, 4.795, 10.4], [1.419, 5.22, 11.9], [5.089, 4.22, 11.912], [2.7, 2.729, 12.05], [3.863, 0.262, 12.162], [0.07, 1.49, 12.285], [0.775, 3.486, 13.905], [5.758, 5.911, 13.923], [4.547, 2.237, 13.928], [2.012, 0.798, 13.96], [3.244, 4.681, 14.029], [3.918, 0.24, 15.859], [1.325, 5.343, 15.877], [5.211, 4.064, 15.872], [2.629, 2.76, 15.881], [0.062, 1.499, 15.786], [1.967, 0.856, 17.753], [5.81, 5.981, 17.766], [3.264, 4.724, 17.774], [0.705, 3.401, 17.766], [4.591, 2.139, 17.757], [3.938, 0.254, 19.737], [1.33, 5.394, 19.644], [5.18, 4.069, 19.679], [2.7, 2.736, 19.608], [0.034, 1.424, 19.723]]}, "structure_relaxed_in_r2scan": {"lattice_angstrom": [[6.409, 0.0, 0.0], [0.0, 6.409, 0.0], [2.614, -0.749, 35.888]], "species": ["Nb", "Nb", "Nb", "Nb", "Nb", "Rh", "P", "Rh", "Rh", "Rh", "Rh", "P", "P", "P", "P", "B", "B", "B", "B", "P", "P", "P", "P", "B", "B", "B", "B", "P", "P", "P", "P", "B", "B", "B", "B", "P", "P", "P", "P", "B", "B", "B", "B", "P", "P", "P", "P", "B", "B", "B", "B", "P", "P", "P", "P", "B", "B", "B", "B", "P", "P", "P", "P", "B", "B", "B", "B", "P", "P", "P", "P", "B", "B", "B", "B", "P", "P", "P", "P", "B", "B", "B", "B", "P", "P", "P", "P", "Rh", "Rh", "Rh", "Rh", "Rh", "Nb", "Nb", "Nb", "Nb", "Nb", "Rh", "Rh", "Rh", "Rh", "Rh", "Nb", "Nb", "Nb", "Nb", "Nb", "Rh", "Rh", "Rh", "Rh", "Rh"], "cartesian_positions_angstrom": [[4.592, 4.177, -14.677], [0.566, 5.539, -14.25], [5.774, 1.624, -14.225], [1.945, 3.041, -14.155], [3.001, 0.281, -14.043], [3.817, 2.181, -12.378], [3.656, 4.516, -12.422], [6.047, 3.53, -12.433], [5.153, 6.174, -12.313], [1.193, 1.362, -12.028], [1.619, 5.029, -11.834], [1.546, 3.115, -10.374], [4.796, 2.698, -10.18], [4.857, 0.428, -10.129], [1.62, 0.106, -10.148], [3.164, 3.139, -9.154], [0.016, 3.15, -9.123], [3.229, 0.072, -9.071], [0.028, 0.056, -9.025], [3.217, 4.795, -8.035], [6.392, 4.792, -8.004], [3.175, 1.625, -7.895], [0.034, 1.623, -7.877], [1.607, 4.796, -6.865], [4.8, 4.793, -6.848], [4.805, 1.62, -6.792], [1.608, 1.613, -6.748], [1.602, -0.018, -5.679], [1.608, 3.225, -5.665], [4.802, -0.007, -5.69], [4.805, 3.217, -5.669], [3.206, 3.214, -4.53], [3.204, -0.01, -4.541], [6.411, 3.215, -4.535], [6.406, -0.011, -4.544], [3.205, 4.807, -3.399], [3.205, 1.602, -3.399], [6.409, 4.807, -3.399], [6.409, 1.602, -3.399], [4.807, 1.602, -2.266], [4.807, 4.807, -2.266], [1.602, 1.602, -2.266], [1.602, 4.807, -2.266], [4.807, 3.205, -1.133], [4.807, 0.0, -1.133], [1.602, 3.205, -1.133], [1.602, 0.0, -1.133], [0.0, 0.0, 0.0], [0.0, 3.205, 0.0], [3.205, 0.0, 0.0], [3.205, 3.205, 0.0], [0.0, 1.602, 1.133], [0.0, 4.807, 1.133], [3.205, 1.602, 1.133], [3.205, 4.807, 1.133], [1.602, 4.807, 2.266], [1.602, 1.602, 2.266], [4.807, 4.807, 2.266], [4.807, 1.602, 2.266], [1.602, 0.0, 3.399], [1.602, 3.205, 3.399], [4.807, 0.0, 3.399], [4.807, 3.205, 3.399], [3.196, 3.204, 4.533], [3.199, 0.001, 4.533], [0.008, 3.203, 4.541], [0.007, 0.002, 4.544], [3.188, 4.807, 5.662], [3.198, 1.602, 5.672], [0.017, 4.804, 5.675], [0.006, 1.604, 5.693], [4.799, 4.808, 6.749], [4.791, 1.613, 6.811], [1.618, 1.597, 6.838], [1.613, 4.805, 6.852], [4.785, 6.371, 7.89], [4.795, 3.26, 7.916], [1.626, 3.184, 7.997], [1.61, 0.006, 8.005], [6.391, 3.232, 9.05], [6.346, 6.403, 9.056], [3.24, 3.253, 9.151], [3.251, 6.38, 9.116], [5.984, 1.618, 10.089], [3.68, 1.585, 10.156], [-0.008, 4.815, 10.184], [3.233, 4.821, 10.412], [1.407, 5.256, 11.927], [5.064, 4.272, 11.952], [2.659, 2.783, 12.072], [3.835, 0.315, 12.169], [0.01, 1.545, 12.315], [0.763, 3.53, 13.887], [5.72, 5.974, 13.928], [4.497, 2.287, 13.913], [1.978, 0.826, 13.917], [3.216, 4.746, 14.091], [3.886, 0.282, 15.892], [1.294, 5.399, 15.888], [5.183, 4.093, 15.876], [2.595, 2.805, 15.886], [0.03, 1.548, 15.813], [1.945, 0.922, 17.77], [5.779, 5.997, 17.777], [3.212, 4.761, 17.789], [0.682, 3.474, 17.786], [4.589, 2.181, 17.782], [3.894, 0.279, 19.721], [1.292, 5.47, 19.707], [5.125, 4.119, 19.72], [2.695, 2.783, 19.671], [-0.002, 1.469, 19.735]]}}], "notes_on_the_results": {"notes": ["in cell 1 the two interfaces together are rich in the semiconductor's anions, as the search could choose among a face's endings and add atoms; a real contact with fewer to draw on could have another barrier", "the search could add or remove atoms at the chemical potentials given, as if from a reservoir, and the interface energy includes what that gained; had the two crystals been their only source, with pure elements left over, the same cells would give 1.95 J/m², or less if those elements reacted in turn"]}, "run_times": ["structure search with the learned potential PET-MAD (112 atoms): 640 s on 16 vCPUs (AMD EPYC).", "r²SCAN relaxation in our DFT code (112 atoms): 96 s on 16 vCPUs (AMD EPYC).", "r²SCAN single point in our DFT code (112 atoms): 222 s on 16 vCPUs (AMD EPYC)."]}